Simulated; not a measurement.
{"series": "Responses to fields and strains: Fluorite oxides with 4 Sc on cation sites and 2 anion vacancies, in a cell of 32 formula units, as a (111) film at -2% strain", "what_changes": "the host", "about": "These values are gathered from the members' own records, and the series may have further members that aren't given here. A pair of members is compared in the methods that have both. The methods disagree on it if two put it in opposite orders, each by more than any stated margin, and it's otherwise too close to tell if one is within that margin. Signs are counted likewise. A percentage is null where the mean size is within the margin. Agreement between methods doesn't show that they're right.", "quantities": [{"quantity": "the polar phase's static permittivity normal to the film", "methods_and_checks": ["DFT, for one domain at 0 K, from structures that the learned potential PET-MAD proposed. Each functional has its own relaxations. Against measurements, the static permittivity of stress-free cells in r²SCAN+rVV10 had errors of −31 to +145% (8 values) in HfO2 and its alloys and −11 to +27% (6 values) in ZrO2 and its alloys."], "members": [{"member": "Hf0.5Zr0.5O2", "note": "In every method the polar cell lies 32 to 40% of the way from the pure phase to the tetragonal phase, so its piezoelectric constants can be far from an undistorted one's.", "r²SCAN+rVV10": 32.1, "r²SCAN": 33.7, "PBEsol": 36.0, "LDA": 36.0}, {"member": "HfO2", "r²SCAN+rVV10": 22.3, "r²SCAN": 22.8, "PBEsol": 23.8, "LDA": 23.3}, {"member": "ZrO2", "note": "No value in r²SCAN+rVV10. It relaxed to a structure nearer to the tetragonal phase."}], "agreement": {"margin": 0.3, "all methods": {"on_each_member's_sign": {"disagree": 0}, "on_each_pair's_order": {"agree": 1, "disagree": 0}}, "r²SCAN against r²SCAN+rVV10": {"on_each_member's_sign": {"disagree": 0}, "on_each_pair's_order": {"agree": 1, "disagree": 0}, "mean_difference": 1.05, "mean_absolute_difference_as_percent_of_the_mean_size": 3.9, "mean_absolute_difference_in_changes_between_members_as_percent_of_their_mean_size": 11.2}, "PBEsol against r²SCAN+rVV10": {"on_each_member's_sign": {"disagree": 0}, "on_each_pair's_order": {"agree": 1, "disagree": 0}, "mean_difference": 2.7, "mean_absolute_difference_as_percent_of_the_mean_size": 9.9, "mean_absolute_difference_in_changes_between_members_as_percent_of_their_mean_size": 24.5}, "LDA against r²SCAN+rVV10": {"on_each_member's_sign": {"disagree": 0}, "on_each_pair's_order": {"agree": 1, "disagree": 0}, "mean_difference": 2.45, "mean_absolute_difference_as_percent_of_the_mean_size": 9.0, "mean_absolute_difference_in_changes_between_members_as_percent_of_their_mean_size": 29.6}}}, {"quantity": "the polar phase's e33, in C/m²", "methods_and_checks": ["DFT, for one domain at 0 K, from structures that the learned potential PET-MAD proposed. Each functional has its own relaxations. Signs are for an axis along the polarisation, as counted from the fluorite structure. This quantity wasn't checked against measurements in HfO2 or ZrO2."], "members": [{"member": "Hf0.5Zr0.5O2", "note": "In every method the polar cell lies 32 to 40% of the way from the pure phase to the tetragonal phase, so its piezoelectric constants can be far from an undistorted one's.", "r²SCAN": -0.06, "PBEsol": -0.33, "LDA": -0.46}, {"member": "HfO2", "r²SCAN": -0.86, "PBEsol": -0.92, "LDA": -0.89}, {"member": "ZrO2", "note": "No value in r²SCAN+rVV10. It relaxed to a structure nearer to the tetragonal phase."}]}, {"quantity": "the polar phase's d33 with its plane clamped, in pm/V", "methods_and_checks": ["DFT, for one domain at 0 K, from structures that the learned potential PET-MAD proposed. Each functional has its own relaxations. Signs are for an axis along the polarisation, as counted from the fluorite structure. This quantity wasn't checked against measurements in HfO2 or ZrO2."], "members": [{"member": "Hf0.5Zr0.5O2", "note": "In every method the polar cell lies 32 to 40% of the way from the pure phase to the tetragonal phase, so its piezoelectric constants can be far from an undistorted one's.", "r²SCAN": -2.49, "PBEsol": -2.62, "LDA": -5.69}, {"member": "HfO2", "r²SCAN": -3.71, "PBEsol": -3.56, "LDA": -3.37}, {"member": "ZrO2", "note": "No value in r²SCAN+rVV10. It relaxed to a structure nearer to the tetragonal phase."}]}, {"quantity": "the tetragonal phase's static permittivity normal to the film, with its fourfold axis at about 55° to the film's normal", "methods_and_checks": ["DFT, for one domain at 0 K, from structures that the learned potential PET-MAD proposed. Each functional has its own relaxations. Against measurements, the static permittivity of stress-free cells in r²SCAN+rVV10 had errors of −31 to +145% (8 values) in HfO2 and its alloys and −11 to +27% (6 values) in ZrO2 and its alloys."], "members": [{"member": "Hf0.5Zr0.5O2", "note": "In r²SCAN the tetragonal cell has distorted with the cell's own period, and only 57% of the Hf and Zr that could have eight bonds keep them. That can halve its permittivity. The other methods are in a less distorted form.", "r²SCAN+rVV10": 42.6, "r²SCAN": 29.7, "PBEsol": 44.0, "LDA": 36.4}, {"member": "HfO2", "note": "In every method the tetragonal cell has distorted with the cell's own period, and only 43 to 67% of the Hf and Zr that could have eight bonds keep them. That can halve its permittivity.", "r²SCAN+rVV10": 32.1, "r²SCAN": 28.4, "PBEsol": 35.8, "LDA": 30.0}, {"member": "ZrO2", "r²SCAN+rVV10": 36.1, "r²SCAN": 38.6, "PBEsol": 39.2, "LDA": 33.4}], "agreement": {"margin": 0.3, "all methods": {"on_each_member's_sign": {"agree": 3, "disagree": 0}, "on_each_pair's_order": {"disagree": 1}}, "r²SCAN against r²SCAN+rVV10": {"on_each_member's_sign": {"agree": 3, "disagree": 0}, "on_each_pair's_order": {"disagree": 1}, "mean_difference": -4.7, "mean_absolute_difference_as_percent_of_the_mean_size": 17.2, "mean_absolute_difference_in_changes_between_members_as_percent_of_their_mean_size": 146.7}, "PBEsol against r²SCAN+rVV10": {"on_each_member's_sign": {"agree": 3, "disagree": 0}, "on_each_pair's_order": {"agree": 3, "disagree": 0}, "mean_difference": 2.73, "mean_absolute_difference_as_percent_of_the_mean_size": 7.4, "mean_absolute_difference_in_changes_between_members_as_percent_of_their_mean_size": 21.9}, "LDA against r²SCAN+rVV10": {"on_each_member's_sign": {"agree": 3, "disagree": 0}, "on_each_pair's_order": {"agree": 3, "disagree": 0}, "mean_difference": -3.67, "mean_absolute_difference_as_percent_of_the_mean_size": 9.9, "mean_absolute_difference_in_changes_between_members_as_percent_of_their_mean_size": 39.0}}}]}